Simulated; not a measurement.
{"material": "AlN with Mg on 25% of the cation sites and Hf on 25% of the cation sites, stress-free", "wanted": "its permittivity, stiffness and piezoelectric constants", "series": ["AlN with 12 Mg on cation sites and 12 X on cation sites, in a cell of 48 formula units, stress-free: the element X changes", "AlN with n Mg on cation sites and n Hf on cation sites, in a cell of 48 formula units, stress-free: the number n changes", "AlN with 12 X on cation sites and 12 Hf on cation sites, in a cell of 48 formula units, stress-free: the element X changes", "AlN with 12 Mg on cation sites and 12 Hf on cation sites, in a cell of 48 formula units, stress-free: the dopants' arrangement changes"], "method": "Plane-wave PAW DFT in our DFT code, at 0 K, in a neutral periodic cell of 48 formula units, Al24Mg12Hf12N48, with a smooth cutoff centred at 570 eV (510 in HSE06). Structures were searched with the learned potential PET-MAD, and relaxed on the forces of r²SCAN+rVV10. The cations are in one fixed quasi-random arrangement. The cell's a and c are relaxed, and it keeps its hexagonal shape. Values in r²SCAN, PBEsol, LDA and HSE06 are each relaxed again in that functional, on its own lattice. Gaps are between the last filled and the first empty level on four k-points that include Γ, after a search for lower electronic states. Optical permittivities and Born charges are by perturbation theory, on k-points that our DFT code refines. The ions' harmonic response, the stiffness and the Berry phases are by finite differences on the k-point (¼, ¼, ¼), and in HSE06 on those four points.", "definitions": "Permittivities are relative and at fixed strain, stiffnesses are at fixed field, and piezoelectric constants are the proper ones. All are those of one domain, with no part from moving walls, hopping defects or a change of phase. Axis 3 is c, from a cation to the anion that it bonds along c, and the tensors are averaged about it. d33f = e33/C33 and e31f = e31 − e33·C13/C33 are a clamped film's, kt² = e33²/(e33² + ε₀·ε33·C33), and the sound speed is the longitudinal one at open circuit. The effective polar frequency is that at which one vibration with all the Born charges' strength would give the ions' part of the permittivity. The shifts are means along axis 3, for a field or a strain along it, and linearity is tested only there. Coordinations are Hoppe's effective ones.", "known_errors": ["Mean errors of r²SCAN+rVV10 against measurements at room temperature, with marks that were set beforehand: undoped wurtzites' stiffness, 5% on 15 values (mark 10%); undoped wurtzites' piezoelectric constants, 17% on 6 values (mark 20%); undoped wurtzites' static permittivity, 8% on 5 values (mark 15%); AlScN's stiffness, 5% on 14 values (mark 10%) and 8% on 6 changes with doping (mark 50%); AlScN's piezoelectric constants e, 10% on 11 values (mark 20%) and 22% on 2 changes with doping (mark 50%); AlScN's piezoelectric constants d, 13% on 7 values (mark 30%); d33 in wurtzite alloys other than AlScN, 57% on 4 values (mark 30%), which misses; their gain in d33, 37% on 6 changes with doping (mark 50%); AlN alloys' coupling, 36% on 7 values (mark 30%) and 65% on 2 changes with doping (mark 50%), which misses; AlN alloys' sound speed, 6% on 5 values (mark 7%) and 20% on 3 changes with doping (mark 50%); AlN alloys' static permittivity, 19% on 8 values (mark 20%); wurtzites' optical permittivity, 12% on 11 values (mark 10%) and 37% on 5 changes with doping (mark 50%), which misses.", "For AlN and its alloys alone, the sizes were off by these amounts: static permittivity −35 to +15% (9 values); constants e −13 to +24% (14 values); constants d −22 to +28% (9 values); coupling −4 to +94% (7 values); stiffness −16 to +14% (19 values); optical permittivity −6 to −3% (3 values).", "Most alloys' measured values are films' or resonators', and laboratories differ by up to about half, so that error may not all be the method's. Strained films, GaN's piezoelectric constants and hosts other than AlN, GaN and ZnO weren't checked against measurements.", "Against denser k-meshes, in three alloys, the semilocal permittivities, stiffnesses and e33 moved by 0.2% at most, and the shears' e by under 2%.", "In 8 polar cells VASP, along our DFT code's patterns of shifts, differed on average by 12.6% in the ions' part of ε33, 1.2% in e33 and 0.3% in C33.", "In 12 nitride alloys, the standard deviation between two or three quasi-random arrangements was 0 to 8% in e33, 1 to 12% in d33f and 0 to 5% in ε33."], "doubts": ["Some of these results are doubtful; see the notes after them."], "phases": {"wurtzite": {"static_permittivity_33": {"r²SCAN+rVV10": 14.56, "r²SCAN": 14.28, "PBEsol": 16.06, "LDA": 16.26, "HSE06": 14.77}, "static_permittivity_11": {"r²SCAN+rVV10": 9.33, "r²SCAN": 9.34, "PBEsol": 9.95, "LDA": 9.78, "HSE06": 9.28}, "optical_permittivity_33": {"r²SCAN+rVV10": 5.29, "r²SCAN": 5.25, "PBEsol": 5.86, "LDA": 5.81, "HSE06": 5.06}, "optical_permittivity_11": {"r²SCAN+rVV10": 4.99, "r²SCAN": 4.96, "PBEsol": 5.46, "LDA": 5.42, "HSE06": 4.78}, "e33_C_per_m2": {"r²SCAN+rVV10": 3.27, "r²SCAN": 3.12, "PBEsol": 3.51, "LDA": 3.73, "HSE06": 3.31}, "e31_C_per_m2": {"r²SCAN+rVV10": -0.73, "r²SCAN": -0.68, "PBEsol": -0.75, "LDA": -0.81, "HSE06": -0.72}, "e15_C_per_m2": {"r²SCAN+rVV10": -0.25, "r²SCAN": -0.23, "PBEsol": -0.25, "LDA": -0.25, "HSE06": -0.23}, "d33_pm_per_V": {"r²SCAN+rVV10": 48.6, "r²SCAN": 42.0, "PBEsol": 74.5, "LDA": 84.6, "HSE06": 50.3}, "d31_pm_per_V": {"r²SCAN+rVV10": -16.8, "r²SCAN": -14.5, "PBEsol": -25.7, "LDA": -29.4, "HSE06": -17.3}, "d15_pm_per_V": {"r²SCAN+rVV10": -2.5, "r²SCAN": -2.4, "PBEsol": -2.7, "LDA": -2.6, "HSE06": -2.3}, "d33f_pm_per_V": {"r²SCAN+rVV10": 20.92, "r²SCAN": 19.47, "PBEsol": 26.19, "LDA": 26.9, "HSE06": 21.56}, "e31f_C_per_m2": {"r²SCAN+rVV10": -3.42, "r²SCAN": -3.12, "PBEsol": -4.06, "LDA": -4.47, "HSE06": -3.46}, "thickness_coupling_kt2_percent": {"r²SCAN+rVV10": 34.7, "r²SCAN": 32.5, "PBEsol": 39.3, "LDA": 41.0, "HSE06": 35.3}, "C33_GPa": {"r²SCAN+rVV10": 157, "r²SCAN": 160, "PBEsol": 134, "LDA": 138, "HSE06": 153}, "C11_GPa": {"r²SCAN+rVV10": 276, "r²SCAN": 275, "PBEsol": 260, "LDA": 273, "HSE06": 275}, "C12_GPa": {"r²SCAN+rVV10": 139, "r²SCAN": 134, "PBEsol": 136, "LDA": 146, "HSE06": 137}, "C13_GPa": {"r²SCAN+rVV10": 129, "r²SCAN": 125, "PBEsol": 126, "LDA": 136, "HSE06": 127}, "C44_GPa": {"r²SCAN+rVV10": 99, "r²SCAN": 98, "PBEsol": 93, "LDA": 99, "HSE06": 100}, "sound_speed_along_c_km_per_s": {"r²SCAN+rVV10": 6.63, "r²SCAN": 6.62, "PBEsol": 6.37, "LDA": 6.48, "HSE06": 6.61}, "gap_eV": {"r²SCAN+rVV10": 2.34, "r²SCAN": 2.36, "PBEsol": 1.94, "LDA": 1.88, "HSE06": 3.14}, "lattice_constants_A": {"r²SCAN+rVV10": [3.319, 4.993], "r²SCAN": [3.32, 5.021], "PBEsol": [3.331, 4.967], "LDA": [3.31, 4.895], "HSE06": [3.326, 4.987]}, "what_explains_them_in_r²SCAN+rVV10": {"c_over_a": 1.504, "mean_u": 0.3999, "least_and_most_buckling_of_a_column_A": [0.32, 0.64], "volume_per_cation_site_A3": 23.81, "density_g_per_cm3": 5.454, "by_element": {"Al": {"coordination": 3.9, "bond_A": 1.905, "bader_charge_e": 2.49, "born_charge_11_33_e": [2.65, 2.78], "shift_against_N_pm_per_MV_per_cm": 0.29, "shift_against_N_pm_per_percent_of_strain": 1.12}, "Mg": {"coordination": 3.9, "bond_A": 2.076, "bader_charge_e": 1.7, "born_charge_11_33_e": [1.88, 2.03], "shift_against_N_pm_per_MV_per_cm": 0.38, "shift_against_N_pm_per_percent_of_strain": 1.87}, "Hf": {"coordination": 4.0, "bond_A": 2.052, "bader_charge_e": 2.32, "born_charge_11_33_e": [3.54, 4.13], "shift_against_N_pm_per_MV_per_cm": 0.57, "shift_against_N_pm_per_percent_of_strain": 2.76}, "N": {"coordination": 3.8, "bond_A": 1.97, "bader_charge_e": -2.25, "born_charge_11_33_e": [-2.68, -2.93]}}, "largest_shear_stress_that_the_held_shape_leaves_GPa": 1.1, "effective_polar_frequency_11_33_per_cm": [586, 435], "ions'_part_of_the_permittivity_33": {"linear": 9.26, "between fields of ±1 MV/cm": 9.26}, "with_the_ions_clamped": {"e33_C_per_m2": -0.39, "C33_GPa": 362}, "ions'_part_of_e33_C_per_m2": {"linear": 3.66, "between strains of ±0.5%": 3.67}}}}, "changes": {"from": "AlN, stress-free", "the wurtzite phase's static permittivity along c": {"r²SCAN+rVV10": 5.41, "r²SCAN": 5.11, "PBEsol": 6.27, "LDA": 6.73, "HSE06": 5.62, "methods_agree_on_the_sign": "yes"}, "the wurtzite phase's e33, in C/m²": {"r²SCAN+rVV10": 1.76, "r²SCAN": 1.66, "PBEsol": 1.92, "LDA": 2.09, "HSE06": 1.78, "methods_agree_on_the_sign": "yes"}, "the wurtzite phase's d33 with its plane clamped, in pm/V": {"r²SCAN+rVV10": 17.0, "r²SCAN": 15.66, "PBEsol": 21.71, "LDA": 22.47, "HSE06": 17.54, "methods_agree_on_the_sign": "yes"}, "the wurtzite phase's thickness coupling kt², in %": {"r²SCAN+rVV10": 27.9, "r²SCAN": 26.1, "PBEsol": 31.7, "LDA": 33.1, "HSE06": 28.2, "methods_agree_on_the_sign": "yes"}, "the wurtzite phase's C33, in GPa": {"r²SCAN+rVV10": -227, "r²SCAN": -224, "PBEsol": -220, "LDA": -233, "HSE06": -228, "methods_agree_on_the_sign": "yes"}}, "r²SCAN+rVV10_structure_of_the_wurtzite_phase": {"cell_A": [[9.956, 0.0, 0.0], [0.0, 11.496, 0.0], [0.0, 0.0, 9.985]], "fractional_positions": {"Al": "0.9945 0.0079 0.0076; 0.1659 0.2419 0.0020; 0.9986 0.0112 0.5022; 0.1564 0.2509 0.5049; 0.0007 0.1732 0.7528; 0.1641 0.4064 0.7494; 0.9943 0.6654 0.2588; 0.9940 0.4937 0.5162; 0.9927 0.6599 0.7463; 0.3310 0.1733 0.2587; 0.5034 0.4079 0.2558; 0.5040 0.2484 0.5169; 0.5054 0.9255 0.2566; 0.4997 0.9371 0.7553; 0.8375 0.2439 0.9923; 0.6717 0.0021 0.5036; 0.8383 0.2447 0.5126; 0.6721 0.1688 0.7522; 0.8275 0.4104 0.7500; 0.6640 0.4919 0.9959; 0.8390 0.9175 0.2624; 0.6733 0.4934 0.5127; 0.8330 0.7463 0.5008; 0.6825 0.6554 0.7611", "Mg": "0.0069 0.1626 0.2486; 0.1640 0.4055 0.2463; 0.1613 0.9317 0.2454; 0.1712 0.9321 0.7493; 0.3334 0.0106 0.0100; 0.3341 0.0097 0.4843; 0.3290 0.1629 0.7349; 0.5019 0.4189 0.7449; 0.3310 0.4880 0.0047; 0.3220 0.6566 0.7578; 0.6777 0.9981 0.9992; 0.8370 0.7582 0.0032", "Hf": "0.9963 0.4951 0.9835; 0.1511 0.7618 0.9921; 0.1562 0.7568 0.5049; 0.4975 0.2510 0.9782; 0.5056 0.7557 0.9694; 0.3323 0.6684 0.2295; 0.3285 0.4865 0.4876; 0.5074 0.7544 0.5212; 0.6677 0.1604 0.2455; 0.8357 0.4129 0.2529; 0.6698 0.6670 0.2402; 0.8392 0.9180 0.7393", "N": "0.9795 0.9972 0.1932; 0.1773 0.2405 0.1879; 0.9944 0.1704 0.4539; 0.1441 0.4144 0.4530; 0.9962 0.0187 0.6904; 0.1499 0.2550 0.6914; 0.9984 0.1693 0.9454; 0.1621 0.4032 0.9415; 0.9939 0.5111 0.1902; 0.1490 0.7432 0.2035; 0.9864 0.6553 0.4505; 0.1466 0.9217 0.4540; 0.9941 0.4949 0.7093; 0.1484 0.7463 0.7080; 0.9918 0.6643 0.9329; 0.1550 0.9312 0.9621; 0.3524 0.0112 0.2258; 0.4968 0.2530 0.1950; 0.3335 0.1974 0.4502; 0.5213 0.4093 0.4493; 0.3475 0.9900 0.6852; 0.5166 0.2457 0.7036; 0.3229 0.1758 0.9415; 0.5069 0.4240 0.9499; 0.3468 0.4947 0.2267; 0.5055 0.7645 0.1903; 0.3366 0.6717 0.4465; 0.5245 0.9132 0.4454; 0.3174 0.4907 0.6883; 0.5188 0.7473 0.7286; 0.3262 0.6688 0.9777; 0.5037 0.9251 0.9404; 0.6732 0.9871 0.2092; 0.8330 0.2507 0.1840; 0.6718 0.1661 0.4527; 0.8336 0.4121 0.4591; 0.6643 0.0083 0.6939; 0.8327 0.2511 0.7009; 0.6801 0.1685 0.9452; 0.8207 0.4064 0.9450; 0.6603 0.4911 0.1924; 0.8417 0.7536 0.2143; 0.6721 0.6578 0.4490; 0.8344 0.9136 0.4611; 0.6814 0.5038 0.6970; 0.8329 0.7361 0.6906; 0.6774 0.6520 0.9558; 0.8486 0.9216 0.9366"}}, "notes_on_the_results": {"doubts": ["The wurtzite phase's softest strain has a modulus of 62 GPa in r²SCAN+rVV10, 67 GPa in r²SCAN, 43 GPa in PBEsol, 40 GPa in LDA and 60 GPa in HSE06, so the constants d that involve it are uncertain."]}, "run_times": ["one phase's search with PET-MAD, and its r²SCAN+rVV10 relaxations in our DFT code, 2 runs (96 atoms): 158 to 286 s each on 8 vCPUs (AMD EPYC).", "r²SCAN+rVV10 relaxations and responses to fields and strains, for 1 phase, in our DFT code (96 atoms): 989 s on 16 vCPUs (AMD EPYC).", "the phases relaxed again in r²SCAN, in our DFT code, with steps from PET-MAD (96 atoms): 51 s on 8 vCPUs (AMD EPYC).", "r²SCAN relaxations and responses to fields and strains, for 1 phase, in our DFT code (96 atoms): 582 s on 16 vCPUs (AMD EPYC).", "the phases relaxed again in PBEsol, in our DFT code, with steps from PET-MAD (96 atoms): 65 s on 8 vCPUs (AMD EPYC).", "PBEsol relaxations and responses to fields and strains, for 1 phase, in our DFT code (96 atoms): 514 s on 16 vCPUs (AMD EPYC).", "the phases relaxed again in LDA, in our DFT code, with steps from PET-MAD (96 atoms): 69 s on 8 vCPUs (AMD EPYC).", "LDA relaxations and responses to fields and strains, for 1 phase, in our DFT code (96 atoms): 547 s on 16 vCPUs (Intel Xeon).", "HSE06 relaxations and responses to fields and strains, for 1 phase, in our DFT code (96 atoms): 198 s on one H200."]}